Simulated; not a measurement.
{"formula": "NiInGe", "space_group": "F-43m", "property": "orbital make-up of the electronic states", "method": {"name": "r²SCAN, with Löwdin's projections of the states", "program": "our DFT code", "known_error": "In our tests on 61 crystals, our DFT code and VASP agreed within 0.05 eV on a centre and 1 point on a share nine times in ten, but another choice of orbitals often changes a share by 10 to 60% of itself, and typically moves a centre by 0.1 eV, or by 0.3 for an early metal's d and 0.7 for a metal's p."}, "notes": ["Our DFT code projects the states on free atoms' orbitals, made orthogonal by Löwdin's method, and our own script averages over energy, so counts and shares are approximate.", "A shell's centre is the mean energy of the middle 80% of its filled states, over all its element's atoms, and its marks are the means around their 10% and 90% points. Its count includes its share of the bonds, so a formally empty shell has one too.", "Energies are from the Fermi level, and states are counted down to −12 eV, or −17 for In 5s, In 5p, Ge 4s and Ge 4p. A shell may have gaps between its marks, so its centre is a mean and needn't be a level. Weight in a distant band can pull a mark far out, and the centre too.", "Densities of states are of both spins, and are converged to about 5%, except beside narrow peaks and in dips. Those at the Fermi level are averaged over about 0.1 eV, so beside a steep edge they take in its tail.", "The rest of the states lies in shells that aren't named, such as most elements' outer s, or in no orbital, as between the atoms. Most metals' empty p shells aren't projected on, so their neighbours' counts and shares take in part of that weight.", "These states are calculated without spin–orbit coupling, which would split In 5p."], "values": {"filled_shells": {"Ni 3d": {"electrons_per_atom": 8.9, "centre_eV": -2.02, "lower_mark_eV": -3.3, "upper_mark_eV": -1.0}, "In 5s": {"electrons_per_atom": 1.1, "centre_eV": -6.0, "lower_mark_eV": -10.0, "upper_mark_eV": -2.2}, "In 5p": {"electrons_per_atom": 1.9, "centre_eV": -4.32, "lower_mark_eV": -9.9, "upper_mark_eV": -0.8}, "Ge 4s": {"electrons_per_atom": 1.4, "centre_eV": -8.53, "lower_mark_eV": -10.9, "upper_mark_eV": -3.2}, "Ge 4p": {"electrons_per_atom": 2.8, "centre_eV": -3.53, "lower_mark_eV": -6.9, "upper_mark_eV": -0.7}}, "states_at_the_fermi_level_per_eV_per_atom": 0.35, "mean_states_per_eV_per_atom_in_ranges_from_the_fermi_level": {"−1.5 to 0 eV": 0.67, "−0.3 to 0 eV": 0.43, "0 to 0.3 eV": 0.3, "0 to 1.5 eV": 0.3}, "shares_at_the_fermi_level_percent": {"Ge 4p": 35, "Ni 3d": 30, "In 5p": 18, "Ge 4s": 6, "In 5s": 4, "the rest": 6}, "states_at_the_fermi_level_per_eV_per_atom_of_its_element": {"Ni 3d": 0.31, "In 5s": 0.046, "In 5p": 0.19, "Ge 4s": 0.066, "Ge 4p": 0.36}}, "structure": {"cell": {"a": 5.929}, "sites": [["Ni", "4a", 0, 0, 0], ["In", "4c", 0.25, 0.25, 0.25], ["Ge", "4d", 0.75, 0.75, 0.75]], "relaxed_in": "r²SCAN", "starting_structure": "a calculated one from the Open Quantum Materials Database"}, "ground_state": {"method": "r²SCAN", "program": "our DFT code", "energy_above_hull_meV_per_atom": 54, "magnetic_order": "none"}, "notes_on_the_results": {"notes": ["Within 1.5 eV of the Fermi level the density of states, per eV and atom and averaged over about 0.1 eV, is highest (1.00) at the lower end of that range. Within 1.5 eV of the Fermi level it is lowest (0.28) at +1.05 eV."]}, "run_times": {"this_property": ["Our DFT code, r²SCAN single point with density of states (3 atoms, 10×10×10 k-mesh, 19×19×19 k-mesh for the density of states): 13 s on 4 vCPUs (AMD EPYC)."]}}